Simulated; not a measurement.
{"material": "amorphous Zn₇₇Al₁₆Sn₇ oxide", "family": "amorphous oxide semiconductors", "design": {"base": "Zn", "second": "Al", "second_percent": 16, "third": "Sn", "third_percent": 7, "fourth": null, "fourth_percent": 0}, "nominal_atomic_percent": {"Al": 7.44, "O": 53.49, "Sn": 3.26, "Zn": 35.81}, "method": "One cell of this glass, which learned potentials quenched from the melt and DFT then relaxed. One cell's values scatter about the glass's. Springs kept the hot anions from pairing. So fast a quench leaves more disorder than a real glass has, and the composition may really crystallise or unmix. VASP then calculated the cells in r²SCAN+rVV10 at one k-point, without spin. A cell counts as relaxed if no force is over 0.15 eV/Å. A learned potential proposes how the ions follow a strain or a field, and directions in which it slides are pinned. That can leave one cell's modulus a fifth too high. The moduli are Voigt's averages, an upper bound. Neighbours are counted within 1.32 times the cation's usual distance to its three nearest anions, and their means are over the cations. The mean bond length averages each kind of bond's median. The formation energy is from the elements' crystals and molecules, whose runs had their own cutoff and k-meshes, with no correction. The electrons' responses are plain r²SCAN's. ε∞ is from our DFT code, by perturbation theory on a 3×3×3 mesh, with the cells as VASP had relaxed them. The ions' part of κ is VASP's, with Born charges from a finite field at one k-point. The spectrum is VASP's, of independent electrons on a 3×3×3 mesh, with the empty bands raised by HSE06's shift. Tauc's line is fitted where α is 30,000 to 200,000 per cm, and no gap is given where it ends well below the cells' lowest transitions. The index is at 633 nm, from our DFT code's ε∞, with that spectrum's dispersion.", "check_against_measurements": {"summary": "Against measurements on dense films and bulk glasses of oxides and oxynitrides, this method's mean error, and its root-mean-square error in a change, were: density 1% low and 5% (45 cases); Young's modulus 18% low and 21% (29 cases); index 1% high and 3% (34 cases); dielectric constant κ 3% low and 37% (76 cases); Tauc gap 13% low and 23% (31 cases, and 1 with no value). Over amorphous materials of all sorts, they were 1% high and 2% for 50 bond lengths, and 1% high and 13% for 53 coordination numbers. No formation energy or thermal conductivity was compared. Those cases had ε∞ from VASP's finite field at one k-point, so the index and κ with our DFT code's ε∞ haven't been compared with measurements.", "properties": {"density": {"bar": "met", "least_change_taken_as_resolved": "12%"}, "Young's modulus": {"bar": "missed, with an error in a change of 21% (23% among films), against a bar of 11% and 64% for predicting no change", "least_change_taken_as_resolved": "26%"}, "refractive index": {"bar": "missed, with an error in a change of 4.1% among films, against a bar of 3.5% and 19% for predicting no change", "least_change_taken_as_resolved": "7%"}, "dielectric constant κ": {"bar": "missed, with an error in a change of 37% (45% among films), against a bar of 15% and 90% for predicting no change", "least_change_taken_as_resolved": "57%"}, "mean bond length": {"bar": "missed, with an error in a change of 2.7% among films, against a bar of 2% and 22% for predicting no change", "least_change_taken_as_resolved": "4%"}, "mean coordination number": {"bar": "missed, with an error in a change of 13% (15% among films), against a bar of 10% and 69% for predicting no change", "least_change_taken_as_resolved": "17%"}}}, "atoms_in_the_cell": {"Al": 8, "O": 54, "Sn": 3, "Zn": 36}, "density_g_per_cm3": 5.256, "youngs_modulus_gpa": 109.73, "mean_coordination": 4.34, "mean_bond_length_angstrom": 1.966, "formation_energy_ev_per_atom": -1.897, "static_dielectric_constant": 12.899, "refractive_index": 2.003, "bulk_modulus_gpa": 113.898, "shear_modulus_gpa": 40.961, "electronic_dielectric_constant": 3.85, "hse06_gap_between_levels_at_gamma_ev": 2.948, "failures": [], "structure_from_the_learned_potential": {"cubic_cell_side_angstrom": 10.633, "positions_angstrom": {"Al": [[1.758, 10.156, 9.557], [4.195, 4.63, 4.771], [5.689, 6.956, 6.299], [10.45, 7.291, 5.212], [6.495, 1.632, 7.185], [10.601, 5.12, 7.498], [3.16, 5.441, 0.045], [9.901, 6.666, 2.666]], "O": [[8.111, 2.562, 8.018], [4.398, 6.603, 0.6], [4.959, 9.889, 0.482], [7.707, 0.657, 6.28], [0.499, 3.226, 10.477], [3.721, 5.412, 9.001], [7.461, 9.111, 8.673], [6.386, 8.396, 5.574], [9.069, 5.191, 8.413], [0.814, 6.681, 3.581], [0.051, 0.08, 9.506], [5.033, 0.93, 6.346], [2.011, 8.685, 10.453], [3.385, 8.258, 2.698], [8.239, 4.033, 5.619], [3.373, 3.822, 0.683], [1.583, 5.935, 0.795], [0.687, 3.539, 3.403], [7.958, 2.534, 3.476], [2.822, 4.642, 5.909], [6.702, 6.39, 7.673], [7.994, 10.088, 0.79], [3.654, 5.33, 3.249], [5.728, 0.243, 3.528], [9.917, 8.027, 9.249], [5.844, 3.321, 6.836], [8.488, 9.936, 3.758], [6.343, 4.698, 2.321], [10.571, 5.625, 5.83], [2.607, 10.108, 8.033], [2.358, 0.897, 10.524], [5.616, 5.577, 5.194], [6.242, 4.256, 9.308], [4.827, 3.07, 4.127], [5.834, 1.135, 8.81], [2.333, 1.755, 5.282], [7.383, 6.595, 0.017], [1.082, 6.264, 8.211], [9.776, 7.966, 1.499], [3.619, 9.782, 4.91], [3.117, 2.59, 8.245], [6.336, 7.961, 2.626], [9.471, 5.052, 2.124], [0.216, 3.369, 7.487], [10.325, 1.19, 2.038], [8.234, 3.081, 0.231], [4.107, 7.379, 6.87], [9.507, 8.573, 6.277], [10.22, 1.433, 5.106], [0.643, 10.044, 3.666], [9.043, 7.034, 4.12], [2.93, 1.189, 2.818], [5.529, 1.891, 1.121], [1.343, 8.108, 5.851]], "Sn": [[4.146, 1.136, 4.556], [7.384, 4.456, 7.477], [1.058, 1.463, 3.688]], "Zn": [[6.453, 2.504, 10.158], [6.745, 4.006, 4.204], [7.644, 9.362, 6.749], [9.329, 2.331, 6.496], [9.408, 3.859, 4.023], [9.745, 9.847, 2.269], [0.387, 1.315, 0.289], [1.376, 4.964, 4.615], [2.803, 6.113, 7.404], [9.513, 3.274, 9.336], [3.83, 0.854, 1.114], [7.642, 8.147, 1.136], [1.924, 2.895, 6.741], [2.388, 2.817, 9.989], [8.635, 2.132, 1.786], [4.579, 3.819, 8.25], [3.084, 8.955, 6.586], [4.762, 3.479, 2.052], [0.347, 8.069, 7.639], [5.666, 6.088, 9.741], [6.09, 10.005, 9.603], [5.297, 6.331, 2.419], [9.046, 9.772, 9.688], [8.231, 7.092, 8.916], [7.616, 8.238, 4.094], [7.474, 0.85, 4.343], [2.437, 6.592, 2.501], [0.57, 4.273, 1.464], [0.536, 7.447, 10.602], [6.385, 0.169, 1.685], [3.924, 0.848, 7.919], [3.68, 8.476, 0.759], [7.77, 4.889, 1.0], [2.107, 8.932, 4.007], [9.916, 10.15, 5.181], [5.031, 8.969, 3.79]]}}, "structure_relaxed_by_dft": {"cubic_cell_side_angstrom": 10.619, "positions_angstrom": {"Al": [[1.759, 10.129, 9.589], [4.167, 4.544, 4.877], [5.66, 6.946, 6.239], [10.484, 7.237, 5.156], [6.489, 1.625, 7.168], [10.612, 5.096, 7.45], [3.151, 5.435, 0.073], [9.873, 6.719, 2.635]], "O": [[8.103, 2.562, 7.979], [4.383, 6.591, 0.632], [4.916, 9.875, 0.489], [7.691, 0.66, 6.243], [0.498, 3.243, 10.464], [3.712, 5.412, 9.026], [7.455, 9.072, 8.599], [6.35, 8.383, 5.494], [9.065, 5.218, 8.339], [0.788, 6.939, 3.516], [0.064, 0.099, 9.434], [5.005, 0.922, 6.372], [1.96, 8.699, 10.566], [3.536, 8.094, 2.791], [8.244, 4.083, 5.594], [3.345, 3.839, 0.759], [1.577, 5.932, 0.812], [0.621, 3.506, 3.387], [7.96, 2.585, 3.443], [2.957, 4.518, 6.182], [6.681, 6.376, 7.592], [7.847, 10.145, 0.608], [3.152, 5.079, 3.547], [5.732, 0.262, 3.572], [9.904, 8.022, 9.226], [5.848, 3.318, 6.766], [8.515, 9.941, 3.71], [6.265, 4.752, 2.318], [0.085, 5.554, 5.749], [2.668, 10.034, 8.112], [2.32, 0.892, 10.558], [5.548, 5.616, 5.075], [6.207, 4.249, 9.237], [4.855, 3.061, 4.128], [5.875, 1.124, 8.809], [2.326, 1.824, 5.265], [7.337, 6.604, 10.593], [1.059, 6.248, 8.22], [9.69, 8.014, 1.468], [3.571, 9.791, 4.903], [3.143, 2.52, 8.317], [6.414, 8.084, 2.572], [9.462, 5.101, 2.084], [0.199, 3.342, 7.501], [10.291, 1.158, 2.013], [8.213, 3.116, 0.213], [4.106, 7.384, 6.857], [9.476, 8.512, 6.212], [10.222, 1.382, 5.113], [0.707, 10.031, 3.657], [9.005, 6.91, 4.13], [2.941, 1.221, 2.825], [5.522, 1.891, 1.13], [1.344, 8.088, 5.891]], "Sn": [[4.132, 1.14, 4.577], [7.375, 4.451, 7.452], [1.057, 1.467, 3.678]], "Zn": [[6.412, 2.53, 10.145], [6.731, 4.026, 4.198], [7.605, 9.354, 6.692], [9.316, 2.326, 6.45], [9.381, 3.968, 3.982], [9.842, 9.824, 2.278], [0.352, 1.334, 0.258], [1.524, 4.818, 4.639], [2.795, 6.14, 7.428], [9.507, 3.276, 9.304], [3.82, 0.849, 1.121], [7.668, 8.198, 1.045], [1.929, 2.807, 6.836], [2.407, 2.81, 10.035], [8.617, 2.127, 1.752], [4.511, 3.846, 8.118], [3.077, 8.969, 6.585], [4.735, 3.435, 2.091], [0.324, 8.06, 7.613], [5.628, 6.075, 9.684], [6.197, 10.018, 9.684], [5.437, 6.469, 2.309], [9.043, 9.787, 9.585], [8.211, 7.094, 8.848], [7.677, 8.229, 4.07], [7.509, 0.886, 4.303], [2.452, 6.518, 2.545], [0.576, 4.264, 1.481], [0.537, 7.388, 10.541], [6.328, 0.136, 1.728], [3.986, 0.792, 8.021], [3.663, 8.469, 0.829], [7.744, 4.907, 0.982], [2.123, 8.829, 3.984], [9.937, 10.101, 5.173], [5.076, 8.971, 3.891]]}}, "run_times": ["r²SCAN response to a field in our DFT code, 4 runs (99 to 101 atoms): 24 to 28 s each on one H100."]}